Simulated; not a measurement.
{"formula": "ZrPtAuZn", "space_group": "F-43m", "property": "orbital make-up of the electronic states", "method": {"name": "r²SCAN, with Löwdin's projections of the states", "program": "our DFT code", "known_error": "In our tests on 61 crystals, our DFT code and VASP agreed within 0.05 eV on a centre and 1 point on a share nine times in ten, but another choice of orbitals often changes a share by 10 to 60% of itself, and typically moves a centre by 0.1 eV, or by 0.3 for an early metal's d and 0.7 for a metal's p."}, "notes": ["Our DFT code projects the states on free atoms' orbitals, made orthogonal by Löwdin's method, and our own script averages over energy, so counts and shares are approximate.", "A shell's centre is the mean energy of the middle 80% of its filled states, over all its element's atoms, and its marks are the means around their 10% and 90% points. Its count includes its share of the bonds, so a formally empty shell has one too.", "In our tests against measurement (in arXiv:1505.05245 and arXiv:2007.11150), r²SCAN put the d states of Zn and Cd 1.6 to 3.2 eV too high.", "Energies are from the Fermi level, and states are counted down to −12 eV, or −17 for Zr 4d and Zn 3d. A shell may have gaps between its marks, so its centre is a mean and needn't be a level. Weight in a distant band can pull a mark far out, and the centre too.", "Densities of states are of both spins, and are converged to about 5%, except beside narrow peaks and in dips. Those at the Fermi level are averaged over about 0.1 eV, so beside a steep edge they take in its tail.", "The rest of the states lies in shells that aren't named, such as most elements' outer s, or in no orbital, as between the atoms. Most metals' empty p shells aren't projected on, so their neighbours' counts and shares take in part of that weight.", "These states are calculated without spin–orbit coupling, which would split Au 5d and Pt 5d."], "structure": {"cell": {"a": 6.502}, "sites": [["Zr", "4a", 0, 0, 0], ["Pt", "4c", 0.25, 0.25, 0.25], ["Au", "4d", 0.75, 0.75, 0.75], ["Zn", "4b", 0.5, 0.5, 0.5]], "relaxed_in": "r²SCAN", "starting_structure": "a calculated one from the Open Quantum Materials Database"}, "values": {"filled_shells": {"Zr 4d": {"electrons_per_atom": 3.2, "centre_eV": -3.11, "lower_mark_eV": -6.4, "upper_mark_eV": -0.4}, "Pt 5d": {"electrons_per_atom": 9.1, "centre_eV": -3.51, "lower_mark_eV": -5.4, "upper_mark_eV": -2.0}, "Au 5d": {"electrons_per_atom": 9.6, "centre_eV": -5.36, "lower_mark_eV": -6.6, "upper_mark_eV": -3.5}, "Zn 3d": {"electrons_per_atom": 10.0, "centre_eV": -7.54, "lower_mark_eV": -7.7, "upper_mark_eV": -6.7}}, "states_at_the_fermi_level_per_eV_per_atom": 0.5, "mean_states_per_eV_per_atom_in_ranges_from_the_fermi_level": {"−1.5 to 0 eV": 0.48, "−0.3 to 0 eV": 0.47, "0 to 0.3 eV": 0.56, "0 to 1.5 eV": 0.38}, "shares_at_the_fermi_level_percent": {"Zr 4d": 51, "Pt 5d": 14, "Au 5d": 7, "the rest": 28}, "states_at_the_fermi_level_per_eV_per_atom_of_its_element": {"Zr 4d": 1.02, "Pt 5d": 0.28, "Au 5d": 0.13, "Zn 3d": 0.006}}, "ground_state": {"method": "r²SCAN", "program": "our DFT code", "energy_above_hull_meV_per_atom": 81, "magnetic_order": "none"}, "notes_on_the_results": {"notes": ["Within 1.5 eV of the Fermi level the density of states, per eV and atom and averaged over about 0.1 eV, is highest (0.60) at +0.25 eV. It stays above half of that from −1.63 to +0.68 eV, which reaches beyond those 1.5 eV. Within 1.5 eV of the Fermi level it is lowest (0.22) at +0.95 eV."]}, "run_times": {"this_property": ["Our DFT code, r²SCAN single point with density of states (4 atoms, 10×10×10 k-mesh, 18×18×18 k-mesh for the density of states): 15 s on 4 vCPUs (AMD EPYC)."]}}